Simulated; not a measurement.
{"formula": "K2SO4", "space_group": "Pnma", "property": "a first look at the phonon spectrum and its stability", "method": {"name": "harmonic phonons in a learned potential, starting from the crystal as relaxed in r²SCAN", "program": "the learned potential PET-OMat", "settings": {"potential": "PET-OMat"}, "run_in": "PET-OMat", "by_quantity": ["standard entropy: PET-OMat, harmonic, on a structure that the potential relaxed and DFT didn't, at 298 K", "heat capacity: PET-OMat, harmonic, at constant volume, on a structure that the potential relaxed and DFT didn't, at 298 K", "highest phonon at Γ without LO–TO splitting: PET-OMat, harmonic, on a structure that the potential relaxed and DFT didn't"], "in_general": "The potential, and not DFT, relaxes the crystal. Force constants come from moving each atom in a supercell. A potential has no electric fields or spins, so the LO–TO splitting is missing. In PET-MAD, 14 of 217 non-magnetic crystals known at room temperature have imaginary modes, and nine in ten of the stable ones' entropies lie within 8% of measured ones (CRC Handbook; Robie and Hemingway, 1995). The potential gives the forces, and no DFT is run. Our own scripts relax the crystal, and find the force constants and frequencies at the calculated wavevectors. phonopy interpolates, and the scripts sum over its modes."}, "notes": ["Dispersion: every mode's frequency in cm⁻¹ along three lines from Γ, in the reciprocal axes of the conventional cell, up to the wave that doubles the primitive cell. A point with * is interpolated."], "structure": {"cell": {"a": 7.46, "b": 5.739, "c": 10.038}, "sites": [["K", "4c", 0.0116, 0.25, 0.2013], ["K", "4c", 0.3295, 0.25, 0.9103], ["S", "4c", 0.2671, 0.25, 0.5799], ["O", "4c", 0.2015, 0.25, 0.4398], ["O", "4c", 0.4651, 0.25, 0.5835], ["O", "8d", 0.1975, 0.0388, 0.6481]], "relaxed_in": "r²SCAN", "starting_structure": "a measured one from the Crystallography Open Database"}, "values": {"has_no_imaginary_phonon_by_a_learned_potential": true, "lowest_optical_phonon_at_Γ_(negative_if_imaginary)_by_a_learned_potential_in_cm⁻¹": 27, "highest_phonon_at_Γ_without_the_LO_shift_by_a_learned_potential_in_cm⁻¹": 1096, "lowest_phonon_among_the_waves_that_double_the_cell_(negative_if_imaginary)_by_a_learned_potential_in_cm⁻¹": 21, "most_imaginary_phonon_(negative_or_0_if_there_is_none)_by_a_learned_potential_in_cm⁻¹": 0, "top_of_the_phonon_spectrum_by_a_learned_potential_in_cm⁻¹": 1110, "mean_phonon_frequency_by_a_learned_potential_in_cm⁻¹": 378, "ratio_of_the_lowest_phonon_gap's_upper_edge_to_its_lower_(1_if_there_is_no_gap)_by_a_learned_potential": 2.21, "zero-point_energy_by_a_learned_potential_in_meV_per_atom": 70.3, "vibrational_entropy_at_298_K_by_a_learned_potential_in_J/(K·mol_of_atoms)": 27.1, "harmonic_heat_capacity_at_298_K_by_a_learned_potential_in_J/(K·mol_of_atoms)": 18.4}, "notes_on_the_results": {"notes": ["Harmonic phonons in the learned potential PET-OMat, which learned PBE, from moving each atom in a supercell at least 11 Å across. The potential itself relaxed the crystal, to 16.32 Å³ per atom, and every value here is for that structure, which DFT didn't relax. The potential has no electric fields, so a polar insulator's LO–TO splitting is missing, and the top of its spectrum may be too low.", "Stability: no mode is imaginary at the wavevectors that were calculated, and the interpolation finds none between them, though it can miss a weak instability to a uniform strain.", "At Γ the optical modes are at 27, 35, 53, 59, 64, 64, 73, 75, 75, 83, 83, 88, 89, 91, 94, 95, 96, 96, 100, 101, 103, 104, 107, 107, 109, 111, 114, 117, 118, 119, 122, 123, 124, 125, 127, 128, 132, 138, 139, 140, 146, 157, 157, 168, 169, 419, 421, 422, 422, 424, 426, 428, 428, 578, 580, 581, 581, 582, 583, 584, 585, 587 (×2), 591, 596, 916 (×2), 917, 917, 1020, 1030, 1032 (×2), 1033, 1036, 1038, 1056, 1076, 1077, 1092 and 1096 cm⁻¹. The whole spectrum's top is 1110 cm⁻¹.", "On the zone's boundary, where a wave doubles the cell, the lowest mode at each point is 21 cm⁻¹ at q = (0, 0, 1/2), 36 cm⁻¹ at q = (0, 1/2, 1/2), 39 cm⁻¹ at q = (0, 1/2, 0), 41 cm⁻¹ at q = (1/2, 0, 0), 54 cm⁻¹ at q = (1/2, 0, 1/2), 62 cm⁻¹ at q = (1/2, 1/2, 0) and 63 cm⁻¹ at q = (1/2, 1/2, 1/2). The softest has 50% of its kinetic energy on O, 34% on K and 16% on S, and moves the atoms mostly along b. O moves furthest. Here q is in the reciprocal axes of the conventional cell.", "Branches, with each element's share of their kinetic energy: 48 from 0 to 190 cm⁻¹ (50% K, 42% O); 8 from 418 to 431 cm⁻¹ (100% O); 12 from 575 to 596 cm⁻¹ (79% O, 21% S); 4 from 914 to 918 cm⁻¹ (100% O); 12 from 1018 to 1110 cm⁻¹ (54% O, 46% S). The widest gap between them spans 318 cm⁻¹. The lowest gap runs from 190 to 418 cm⁻¹, and the frequency of its upper edge is 2.21 times that of its lower edge.", "The mean frequency is 378 cm⁻¹. By element it is 112 for K, 640 for S and 446 for O. At 298 K the root-mean-square displacement along one axis, averaged over all directions, is 0.156 Å for K, 0.121 Å for S and 0.182 Å for O. No displacement here counts as a value, and each may be far off, since they rest on a mode that is too near zero beside the calculation's noise.", "The zero-point energy is 70.3 meV per atom, and the vibrational free energy, with it, is 25 meV per atom at 298 K, −84 at 600 K and −282 at 1000 K. At 298 K the entropy is 27.1 and the heat capacity at constant volume 18.4 J/(K·mol of atoms), which is 74% of 3R. These leave out anharmonicity, thermal expansion and any part of the electrons or spins.", "Along (ζ, 0, 0), ζ = 0: 0 (×3), 27, 35, 53, 59, 64, 64, 73, 75, 75, 83, 83, 88, 89, 91, 94, 95, 96, 96, 100, 101, 103, 104, 107, 107, 109, 111, 114, 117, 118, 119, 122, 123, 124, 125, 127, 128, 132, 138, 139, 140, 146, 157, 157, 168, 169, 419, 421, 422, 422, 424, 426, 428, 428, 578, 580, 581, 581, 582, 583, 584, 585, 587 (×2), 591, 596, 916 (×2), 917, 917, 1020, 1030, 1032 (×2), 1033, 1036, 1038, 1056, 1076, 1077, 1092, 1096; ζ = 1/4*: 25, 27, 34, 34, 42, 54, 57, 59, 66, 72, 75, 78, 80, 80, 85, 86, 87, 89, 94, 95, 99, 100, 102, 103, 104, 108, 109, 112, 112, 115, 117, 119 (×2), 122, 122, 125, 126, 128, 128, 136, 137, 137, 145, 149, 154, 164, 169, 185, 420, 422, 423 (×2), 423, 426, 427, 428, 578, 579, 580, 582, 582, 583, 584 (×2), 585, 589, 594, 596, 914, 915, 918, 918, 1021, 1029, 1031, 1032, 1033, 1035, 1041, 1070, 1076, 1081, 1093, 1107; ζ = 1/2: 41 (×2), 47 (×2), 58 (×2), 68 (×2), 68 (×2), 78 (×2), 81 (×2), 83 (×2), 88 (×2), 91 (×2), 97 (×2), 101 (×2), 107 (×2), 110 (×2), 117 (×2), 119 (×2), 119 (×2), 122 (×2), 130 (×2), 133 (×2), 134 (×2), 152 (×2), 154 (×2), 187 (×2), 421 (×2), 423 (×2), 426 (×2), 427 (×2), 579 (×2), 581 (×2), 583 (×2), 583 (×2), 591 (×2), 594 (×2), 916 (×2), 916 (×2), 1024 (×2), 1032 (×2), 1034 (×2), 1054 (×2), 1089 (×2), 1107 (×2).", "Along (0, ζ, 0), ζ = 0: as above; ζ = 1/4*: 23, 35, 37, 48, 56, 57, 65, 69, 73, 75, 77, 81, 87, 90, 91, 95, 95, 95, 95, 97, 98, 99, 100, 100, 102, 103, 104, 110, 112, 113, 114, 119, 123, 123, 124, 126, 129, 130, 131, 131, 142, 146, 146, 149, 153, 156, 164, 168, 418, 419, 421, 424, 425, 427, 428, 431, 576, 578, 578, 578, 585, 586, 587, 587, 589, 591, 593, 594, 915, 916, 916, 916, 1020, 1029, 1033, 1037, 1040, 1041, 1060, 1061, 1073, 1076, 1089, 1093; ζ = 1/2: 39 (×2), 49 (×2), 72 (×2), 74 (×2), 81 (×2), 83 (×2), 85 (×2), 86 (×2), 93 (×2), 97 (×2), 97 (×2), 104 (×2), 109 (×2), 109 (×2), 115 (×2), 117 (×2), 118 (×2), 122 (×2), 132 (×2), 132 (×2), 144 (×2), 148 (×2), 162 (×2), 168 (×2), 418 (×2), 421 (×2), 428 (×2), 431 (×2), 578 (×2), 582 (×2), 586 (×2), 587 (×2), 589 (×2), 591 (×2), 916 (×2), 916 (×2), 1026 (×2), 1029 (×2), 1048 (×2), 1064 (×2), 1079 (×2), 1095 (×2).", "Along (0, 0, ζ), ζ = 0: as above; ζ = 1/4*: 12, 21, 25, 35, 40, 57, 60, 64, 66, 73, 74, 75, 80, 81, 82, 88, 89, 91, 97, 97, 98, 100, 101, 103, 103, 105, 107, 108, 113, 115, 116, 116, 120, 120, 124, 124, 126, 127, 131, 133, 137, 138, 147, 151, 153, 163, 167, 179, 420, 421, 422, 422, 425, 427, 427, 428, 580, 580, 581, 581 (×2), 583, 584, 585, 587, 587, 592, 595, 915, 915, 917, 917, 1022, 1030, 1031, 1033, 1034, 1036, 1051, 1059, 1071, 1083, 1091, 1096; ζ = 1/2: 21 (×2), 37 (×2), 62 (×2), 65 (×2), 66 (×2), 71 (×2), 77 (×2), 83 (×2), 91 (×2), 99 (×2), 101 (×2), 101 (×2), 104 (×2), 105 (×2), 112 (×2), 115 (×2), 119 (×2), 125 (×2), 127 (×2), 135 (×2), 136 (×2), 149 (×2), 163 (×2), 179 (×2), 420 (×2), 422 (×2), 426 (×2), 427 (×2), 581 (×2), 581 (×2), 583 (×2), 584 (×2), 586 (×2), 594 (×2), 915 (×2), 916 (×2), 1027 (×2), 1031 (×2), 1035 (×2), 1065 (×2), 1081 (×2), 1089 (×2)."]}, "run_times": {"this_calculation": ["The learned potential PET-OMat, relaxation, and finite-displacement phonons in a supercell (224 atoms, 168 displacements): 71 s on 4 vCPUs (Intel Xeon).", "phonopy, phonon spectrum and thermal properties from given force constants (28 atoms): 2 s on 4 vCPUs (AMD EPYC).", "phonopy, phonon dispersion from given force constants (28 atoms): 2 s on 4 vCPUs (AMD EPYC).", "Together these used 5.0 vCPU-minutes."]}}